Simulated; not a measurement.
{"formula": "MnGaSe3", "space_group": "Cmc2_1", "property": "plasma frequency and Fermi velocity", "method": {"name": "r²SCAN+rVV10", "program": "The DFT code and BoltzTraP2 26.3.1", "known_error": "In our tests on 28 metals, its plasma frequencies missed the measured ones by 13% in the median and were mostly too high, most of all in the magnets Fe and FeSn, at 1.7 and 2.6 times the measured."}, "notes": ["BoltzTraP2 interpolated the bands from 425 irreducible k-points. The sums over the Fermi surface are at 300 K, without spin–orbit coupling. The plasma frequency is Drude's, unscreened. All electrons are taken to have one mean free path λ, which isn't calculated. Correlations that make electrons heavier are left out.", "These are the figures of the magnetic order that is given, and can change much with that order.", "The remaining notes are on the crystal's structure and ground state.", "Without a U, r²SCAN+rVV10 can turn an insulating sulfide or selenide with moments into a metal, as r²SCAN did GaV₄S₈ in our tests, though most such metals had no gap in HSE06 either.", "r²SCAN+rVV10 can give a metal moments that are too large, or that the real one lacks, and can choose the wrong order."], "caution": "Some of these results are doubtful; see the notes after them.", "structure": {"cell": {"a": 3.783, "b": 19.388, "c": 6.225}, "sites": [["Mn", "4a", 0, 0.1688, 0], ["Ga", "4a", 0, 0.3809, 0.0689], ["Se", "4a", 0, 0.0625, 0.7319], ["Se", "4a", 0, 0.2724, 0.2723], ["Se", "4a", 0, 0.3931, 0.6911]], "relaxed_in": "r²SCAN+rVV10", "starting_structure": "a calculated one from the Alexandria database"}, "values": {"plasma_frequency_eV": 1.35, "rms_fermi_velocity_1e5_m_per_s": 2.41, "resistivity_times_mean_free_path_1e-16_ohm_m2": 74.2, "lowest_plasma_frequency_eV": 1.11, "highest_plasma_frequency_eV": 1.65, "resistivity_times_mean_free_path_along_best_axis_1e-16_ohm_m2": 54.3, "resistivity_times_mean_free_path_along_worst_axis_1e-16_ohm_m2": 98.8, "spin_polarisation_of_current_percent": 100}, "ground_state": {"method": "r²SCAN+rVV10", "program": "dft", "energy_above_hull_meV_per_atom": 26, "magnetic_order": "ferromagnetic"}, "notes_on_the_results": {"notes": ["The plasma frequency is 1.65 eV along a, 1.23 along b and 1.11 along c, with a root mean square of 1.35.", "The resistivity times λ is 54.3 × 10⁻¹⁶ Ω m² along a, 84.0 along b and 98.8 along c, with a harmonic mean of 74.2.", "The mean plasma frequency is 1.35 eV for the majority spin and 0.00 eV for the minority spin, which add in squares. In these sums the two spins have 0.27 and 0.00 states per eV and atom. With one relaxation time, the current's spin polarisation is 100%, in favour of the majority spin.", "In this method it has few carriers, whose number rests on a slight overlap of the bands, so these figures are only rough."]}, "run_times": {"this_property": ["r²SCAN+rVV10 single point with band energies, 5 runs (10 atoms, 400 k-points, spin-polarised): from 37 s (bands at 71 k-points) to 75 s (bands at 320 k-points) on 16 vCPUs (AMD EPYC), summing to 4.7 min.", "BoltzTraP2, band interpolation and Boltzmann transport, 3 runs (10 atoms, 5 bands): from 3 s (71 irreducible k-points) to 4 s (425 irreducible k-points) on 4 vCPUs (AMD EPYC), summing to 10 s.", "Together these used 76 vCPU-minutes."]}}